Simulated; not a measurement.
{"formula": "Cs2(UO2)2(SO4)3", "space_group": "P-42_1m", "property": "spin–orbit splittings at the band edges", "method": {"name": "r²SCAN with spin–orbit coupling", "program": "dft", "known_error": "In our tests on 11 semiconductors with no atom heavier than tellurium, r²SCAN's split-off energies were typically 5% under the measured ones (in Carrier and Wei, arXiv:cond-mat/0403409), while its gaps are usually too narrow, and its spin splittings have had only one test against measurement (Sakano et al., arXiv:1205.3005)."}, "notes": ["The bands, and so the gap, were made self-consistent with spin–orbit coupling, with no atom moved.", "Coordinates of k are in the reciprocal axes of the conventional cell.", "The remaining notes are on the crystal's structure and ground state.", "Where empty 5f levels set the gap, that in r²SCAN can be far narrower than a hybrid functional's, and we haven't tested it against measurement.", "With spin–orbit coupling a gap in r²SCAN is usually too narrow, so it needn't be nearer the real one than the gap without."], "caution": "Some of these results are doubtful; see the notes after them.", "values": {"r²SCAN_gap_without_the_coupling_eV": 2.49, "r²SCAN_gap_with_the_coupling_eV": 2.24, "valence_top_at": "near k = (0.04, 0.04, 0.5)", "conduction_bottom_at": "near k = (0.04, 0.04, 0.5)", "valence_spin_splitting_meV": 4, "valence_spin_splitting_coefficient_α_eV_Å": 0.06, "conduction_spin_splitting_meV": 3, "conduction_spin_splitting_coefficient_α_eV_Å": "under 0.05"}, "structure": {"cell": {"a": 9.689, "c": 8.188}, "sites": [["Cs", "2a", 0, 0, 0], ["Cs", "2c", 0, 0.5, 0.135], ["U", "4e", 0.1941, 0.6941, 0.6373], ["S", "2b", 0, 0, 0.5], ["S", "4e", 0.3329, 0.8329, 0.2528], ["O", "4e", 0.1113, 0.6113, 0.4727], ["O", "4e", 0.2431, 0.7431, 0.1604], ["O", "4e", 0.2765, 0.7765, 0.8049], ["O", "4e", 0.3161, 0.8161, 0.432], ["O", "8f", 0.0188, 0.3055, 0.7889], ["O", "8f", 0.0827, 0.09, 0.3928]], "relaxed_in": "r²SCAN", "starting_structure": "a measured one from the Crystallography Open Database"}, "ground_state": {"method": "r²SCAN", "program": "dft", "energy_above_hull_meV_per_atom": 0, "magnetic_order": "none"}, "notes_on_the_results": {"notes": ["r²SCAN's gap with the coupling, 2.24 eV, is well under HSE06's with spin–orbit coupling, 4.00, which can make the spin splittings many times too large.", "Without the coupling, neither edge is a threefold level that lies clear of the other bands, so no split-off energy is given.", "Spins at the valence edge: the band's two branches lie 4.4 meV apart. The edge lies 0.038 Å⁻¹ from Z, where time reversal makes them meet, and 1.1 meV higher than the band there. Near Z they part by 2αk, with a linear coefficient α of 0.06 eV Å across [0 0 1] and next to nothing along it. The spins turn the opposite way to k as k goes round the point, in Dresselhaus's pattern. Their component along any one axis makes up at most 50% of their squared length, with each direction of k weighted by its splitting squared. Rashba's pattern makes up 0% of the spins' squared length, with the same weights.", "Spins at the conduction edge: the band's two branches lie 2.5 meV apart. The edge lies 0.038 Å⁻¹ from Z, where time reversal makes them meet, and under 1 meV lower than the band there. Near Z they have no splitting that is linear in k, or one with a coefficient under 0.05 eV Å. The fit gives about 0.033, which is too small to be resolved here.", "The remaining notes are on the crystal's structure and ground state.", "The ground state's band edges weren't searched for again with spin–orbit coupling, so its gap with that may be too wide."]}, "run_times": {"this_property": ["r²SCAN+SOC single point with band energies (46 atoms, 3×3×3 k-mesh, with a search for the band edges over many further k-points): 4.7 min on 16 vCPUs (AMD EPYC)."]}}